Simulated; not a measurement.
{"material": "Ti₃Pt on GaSb(110)", "family": "metallic compounds on III–V and II–VI semiconductors", "design": {"semiconductor": "GaSb", "face": "(110)", "contact": "Ti3Pt"}, "name": "Ti₃Pt on GaSb(110)", "semiconductor": "GaSb", "semiconductor_face": "(110)", "contact": "Ti3Pt", "contact_structure": "relaxed from COD 1523943", "contact_space_group": "Pm-3n", "spin": "none, so any magnetic order is left out", "terminating_element": null, "segregated_element": null, "method": "Periodic cells of alternating semiconductor and contact, each with two interfaces and its own orientation of the contact, which takes the strain. The learned potential PET-MAD chose each cell's endings and arrangement. Our DFT code then relaxed all but the semiconductor's middle in r²SCAN (PAW, 480 eV). A barrier joins r²SCAN's Fermi level to the bulk's HSE06 band edges through the electrostatic potential in that middle, with spin–orbit coupling in the valence edge. It and the interface energy are means of the cell's two interfaces. The interface energy is against the bulk semiconductor and the strained contact, whose strain energy is the learned potential's, at the chemical potentials given, which are in the middle of any range that is left free, and against the pure element for any added atoms. That with no reservoir has each cell at the potentials that favour it least, of those that the two crystals allow. A relaxation has settled once its forces are under 0.12 eV/Å and the next step promises under 0.03 eV, or once they are under 0.35 eV/Å and two steps have gained under 0.03 eV.", "check_against_measurements": {"summary": "This method failed its comparison with measurements on such contacts. Against 47 published barriers of cleanly laid contacts on III–V crystals, nearly all pure metals and two on an antimony-covered face, it was 0.30 eV off (root mean square), and 0.19 eV too low on average. The difference between two contacts on one crystal was 0.22 eV off, which is worse than the 0.17 eV of predicting none, though the difference between two semiconductors under one metal did beat that. These compounds, the ordered alloys and interface energies are unchecked. So these values are this method's, and aren't known to be a real contact's.", "properties": {}}, "notes": ["with one cell, the barrier is that of the arrangement found, and another search could give a different one", "every interface is clean and at 0 K; the search lets the outer 3 to 4 Å of each crystal mix, which for a reactive metal can take up most or all of the contact, as that may be only 11 Å thick", "the search is short and can miss the lowest arrangement, and the barriers have no image lowering or band bending", "the k-mesh is shifted to leave out the zone's centre, so states at a band's very edge aren't sampled; a negative barrier means that the Fermi level lies in the band, and its size is rough", "VASP supplied the band edges' small steps from the k-mesh to the true extrema, and the spin–orbit shift"], "electron_barrier_eV": 0.25, "hole_barrier_eV": 0.28, "hse06_band_gap_eV": 0.54, "interface_energy_J_per_m2": 0.41, "interface_energy_with_no_reservoir_J_per_m2": 1.06, "values_are": "means over the cells", "cells_without_a_result": 0, "barrier_standard_error_eV": 0.14, "barrier_standard_error_is": "from the 0.14 eV by which such a contact's cells usually scatter", "chemical_potentials_against_the_elements_eV": {"Ga": -0.23, "Sb": -0.23, "Ti": -0.47, "Pt": -1.4}, "cells": [{"contact_face": "(110)", "contact_strains_percent": [-0.3, -0.3], "area_angstrom2": 106.4, "formula": "Ga53Pt30Sb52Ti72", "electron_barrier_eV": 0.25, "hole_barrier_eV": 0.28, "interface_energy_J_per_m2": 0.41, "k_mesh": [4, 2, 1], "largest_force_eV_per_angstrom": 0.094, "relaxation_settled": true, "thickest_mixed_layer_angstrom": 0.8, "contact_atoms": 102, "contact_atoms_over_3.6_angstrom_from_the_semiconductors": 62, "structure_from_the_learned_potential": {"lattice_angstrom": [[8.672, 0.0, 0.0], [0.0, 12.264, 0.0], [-0.054, -6.149, 43.459]], "species": ["Ti", "Ti", "Ti", "Ti", "Ti", "Ti", "Ti", "Ti", "Ti", "Ti", "Ti", "Ti", "Ti", "Ti", "Ti", "Ti", "Ti", "Ti", "Pt", "Pt", "Pt", "Pt", "Pt", "Pt", "Ga", "Ga", "Ti", "Sb", "Sb", "Ga", "Ga", "Sb", "Sb", "Sb", "Sb", "Ga", "Ga", "Sb", "Ga", "Ga", "Sb", "Sb", "Ga", "Sb", "Ga", "Ga", "Sb", "Sb", "Ga", "Sb", "Ga", "Sb", "Ga", "Sb", "Ga", "Ga", "Sb", "Sb", "Sb", "Sb", "Sb", "Ga", "Ga", "Ga", "Ga", "Sb", "Sb", "Sb", "Sb", "Ga", "Ga", "Ga", "Ga", "Sb", "Sb", "Sb", "Sb", "Ga", "Ga", "Ga", "Ga", "Sb", "Sb", "Sb", "Sb", "Ga", "Ga", "Ga", "Ga", "Sb", "Sb", "Sb", "Sb", "Ga", "Ga", "Ga", "Ga", "Sb", "Sb", "Sb", "Sb", "Ga", "Ga", "Ga", "Ga", "Sb", "Sb", "Ga", "Ga", "Ga", "Ga", "Sb", "Sb", "Ga", "Sb", "Ga", "Sb", "Ga", "Sb", "Ga", "Sb", "Sb", "Sb", "Ga", "Ga", "Ga", "Sb", "Ga", "Sb", "Pt", "Pt", "Pt", "Pt", "Pt", "Pt", "Ti", "Ti", "Ti", "Ga", "Ti", "Ti", "Ti", "Ti", "Ti", "Ti", "Ti", "Ti", "Ti", "Ti", "Ti", "Ti", "Ti", "Ti", "Pt", "Pt", "Pt", "Pt", "Pt", "Pt", "Ti", "Ti", "Ti", "Ti", "Ti", "Ti", "Ti", "Ti", "Ti", "Ti", "Ti", "Ti", "Ti", "Ti", "Ti", "Ti", "Ti", "Ti", "Pt", "Pt", "Pt", "Pt", "Pt", "Pt", "Ti", "Ti", "Ti", "Ti", "Ti", "Ti", "Ti", "Ti", "Ti", "Ti", "Ti", "Ti", "Ti", "Ti", "Ti", "Ti", "Ti", "Ti", "Pt", "Pt", "Pt", "Pt", "Pt", "Pt"], "cartesian_positions_angstrom": [[6.323, 7.111, -18.458], [3.386, 2.047, -18.412], [0.5, 3.071, -18.369], [0.532, 6.066, -18.388], [6.252, 10.236, -18.369], [3.409, 11.289, -18.362], [6.269, 2.51, -17.481], [1.975, 8.666, -17.486], [4.821, 4.571, -17.489], [3.408, 6.645, -17.454], [0.5, 10.722, -17.409], [7.73, 0.518, -17.35], [7.813, 8.046, -16.646], [1.99, 1.026, -16.552], [4.818, 9.227, -16.566], [7.603, 5.008, -16.533], [1.914, 4.156, -16.445], [4.845, 0.076, -16.387], [5.609, 6.762, -15.913], [2.637, 10.732, -15.787], [6.987, 10.626, -15.775], [4.053, 2.586, -15.771], [1.282, 6.648, -15.776], [8.504, 2.489, -15.739], [0.743, 9.16, -14.971], [6.255, 2.244, -14.683], [3.261, 8.139, -14.656], [0.326, 12.085, -14.636], [3.959, 5.153, -14.619], [6.535, 8.529, -14.29], [2.03, 2.552, -14.168], [0.126, 4.724, -14.062], [4.655, 10.666, -13.978], [2.088, 7.829, -12.087], [6.507, 1.644, -12.029], [4.205, 6.162, -11.996], [0.013, 0.152, -11.905], [6.499, 7.537, -11.868], [4.456, 12.271, -11.796], [0.077, 6.132, -11.78], [2.26, 1.515, -11.773], [8.665, 10.722, -9.849], [2.181, 9.206, -9.813], [4.314, 4.642, -9.8], [6.485, 3.112, -9.796], [6.512, 9.17, -9.769], [4.363, 10.7, -9.701], [0.026, 4.568, -9.684], [2.204, 3.083, -9.66], [6.504, 1.55, -7.624], [8.657, 12.24, -7.63], [2.166, 7.689, -7.616], [4.334, 6.154, -7.594], [6.518, 7.665, -7.585], [4.356, 12.266, -7.567], [0.013, 6.147, -7.562], [2.17, 1.498, -7.559], [0.0, 10.731, -5.42], [0.0, 4.599, -5.42], [4.336, 10.731, -5.42], [4.336, 4.599, -5.42], [2.168, 3.066, -5.42], [2.168, 9.198, -5.42], [6.504, 3.066, -5.42], [6.504, 9.198, -5.42], [2.168, 1.533, -3.252], [2.168, 7.665, -3.252], [6.504, 1.533, -3.252], [6.504, 7.665, -3.252], [4.336, 6.132, -3.252], [4.336, 0.0, -3.252], [0.0, 6.132, -3.252], [0.0, 0.0, -3.252], [4.336, 4.599, -1.084], [4.336, 10.731, -1.084], [0.0, 4.599, -1.084], [0.0, 10.731, -1.084], [6.504, 9.198, -1.084], [6.504, 3.066, -1.084], [2.168, 9.198, -1.084], [2.168, 3.066, -1.084], [6.504, 7.665, 1.084], [6.504, 1.533, 1.084], [2.168, 7.665, 1.084], [2.168, 1.533, 1.084], [0.0, 0.0, 1.084], [0.0, 6.132, 1.084], [4.336, 0.0, 1.084], [4.336, 6.132, 1.084], [0.0, 10.731, 3.252], [0.0, 4.599, 3.252], [4.336, 10.731, 3.252], [4.336, 4.599, 3.252], [2.168, 3.066, 3.252], [2.168, 9.198, 3.252], [6.504, 3.066, 3.252], [6.504, 9.198, 3.252], [2.168, 1.533, 5.42], [2.168, 7.665, 5.42], [6.504, 1.533, 5.42], [6.504, 7.665, 5.42], [4.336, 6.132, 5.42], [4.336, 0.0, 5.42], [0.0, 6.132, 5.42], [0.0, 0.0, 5.42], [4.344, 10.692, 7.525], [0.017, 4.542, 7.53], [6.535, 9.234, 7.533], [2.135, 9.229, 7.595], [2.176, 3.032, 7.599], [6.483, 3.074, 7.612], [4.311, 4.599, 7.651], [8.651, 10.787, 7.668], [0.128, 6.151, 9.587], [6.585, 7.6, 9.591], [4.407, 12.245, 9.626], [2.18, 1.417, 9.727], [4.343, 6.238, 9.762], [2.185, 7.763, 9.821], [8.56, 0.042, 9.903], [6.441, 1.661, 9.886], [4.584, 10.728, 11.823], [0.3, 4.701, 11.835], [6.441, 8.614, 11.989], [1.974, 2.488, 12.087], [1.916, 8.417, 12.461], [4.612, 5.817, 12.481], [6.257, 2.48, 12.501], [8.287, 11.425, 12.566], [4.164, 8.572, 13.545], [8.423, 8.752, 13.608], [6.925, 4.599, 13.604], [5.568, 0.38, 13.66], [2.508, 4.517, 13.65], [1.392, 0.678, 13.804], [0.478, 6.261, 14.243], [3.328, 11.177, 14.26], [6.285, 10.202, 14.273], [3.582, 2.054, 14.309], [0.325, 3.09, 14.295], [6.292, 7.113, 14.376], [4.734, 4.518, 15.175], [3.387, 6.648, 15.193], [7.707, 0.49, 15.301], [1.94, 8.674, 15.293], [6.185, 2.47, 15.298], [0.506, 10.724, 15.354], [4.805, 9.187, 16.189], [7.682, 5.116, 16.178], [1.876, 4.116, 16.196], [4.801, 12.203, 16.219], [7.704, 8.167, 16.234], [1.956, 1.038, 16.274], [2.642, 10.718, 17.062], [5.522, 6.616, 17.027], [8.415, 2.543, 17.026], [6.962, 10.701, 17.049], [1.192, 6.626, 17.025], [4.056, 2.526, 17.042], [0.435, 12.225, 18.003], [3.356, 8.14, 17.942], [6.236, 4.067, 17.943], [0.467, 9.165, 17.982], [3.362, 5.107, 17.917], [6.248, 0.983, 17.96], [7.677, 6.612, 18.856], [1.88, 2.535, 18.861], [4.795, 10.692, 18.865], [6.235, 8.65, 18.86], [0.45, 4.582, 18.844], [3.332, 0.467, 18.872], [7.68, 11.209, 19.744], [1.909, 7.118, 19.732], [4.776, 3.039, 19.698], [1.912, 10.18, 19.75], [4.788, 6.098, 19.741], [7.677, 2.028, 19.737], [8.405, 8.651, 20.643], [2.624, 4.578, 20.625], [5.512, 0.485, 20.631], [4.071, 8.65, 20.636], [6.955, 4.573, 20.634], [1.176, 0.482, 20.641], [6.237, 10.184, 21.532], [0.446, 6.097, 21.527], [3.341, 2.023, 21.514], [6.242, 7.115, 21.544], [0.452, 3.049, 21.525], [3.342, 11.213, 21.542], [4.786, 4.574, 22.416], [7.686, 0.481, 22.398], [1.89, 8.651, 22.414], [3.337, 6.613, 22.413], [6.237, 2.539, 22.398], [0.449, 10.694, 22.418], [4.786, 9.166, 23.307], [7.697, 5.084, 23.348], [1.898, 1.008, 23.303], [7.687, 8.124, 23.336], [1.897, 4.066, 23.317], [4.783, 12.24, 23.303], [5.515, 6.617, 24.245], [8.412, 2.53, 24.198], [2.616, 10.704, 24.225], [1.171, 6.616, 24.24], [4.071, 2.54, 24.203], [6.955, 10.686, 24.208]]}, "structure_relaxed_in_r2scan": {"lattice_angstrom": [[8.672, 0.0, 0.0], [0.0, 12.264, 0.0], [-0.02, -6.178, 43.413]], "species": ["Ti", "Ti", "Ti", "Ti", "Ti", "Ti", "Ti", "Ti", "Ti", "Ti", "Ti", "Ti", "Ti", "Ti", "Ti", "Ti", "Ti", "Ti", "Pt", "Pt", "Pt", "Pt", "Pt", "Pt", "Ga", "Ga", "Ti", "Sb", "Sb", "Ga", "Ga", "Sb", "Sb", "Sb", "Sb", "Ga", "Ga", "Sb", "Ga", "Ga", "Sb", "Sb", "Ga", "Sb", "Ga", "Ga", "Sb", "Sb", "Ga", "Sb", "Ga", "Sb", "Ga", "Sb", "Ga", "Ga", "Sb", "Sb", "Sb", "Sb", "Sb", "Ga", "Ga", "Ga", "Ga", "Sb", "Sb", "Sb", "Sb", "Ga", "Ga", "Ga", "Ga", "Sb", "Sb", "Sb", "Sb", "Ga", "Ga", "Ga", "Ga", "Sb", "Sb", "Sb", "Sb", "Ga", "Ga", "Ga", "Ga", "Sb", "Sb", "Sb", "Sb", "Ga", "Ga", "Ga", "Ga", "Sb", "Sb", "Sb", "Sb", "Ga", "Ga", "Ga", "Ga", "Sb", "Sb", "Ga", "Ga", "Ga", "Ga", "Sb", "Sb", "Ga", "Sb", "Ga", "Sb", "Ga", "Sb", "Ga", "Sb", "Sb", "Sb", "Ga", "Ga", "Ga", "Sb", "Ga", "Sb", "Pt", "Pt", "Pt", "Pt", "Pt", "Pt", "Ti", "Ti", "Ti", "Ga", "Ti", "Ti", "Ti", "Ti", "Ti", "Ti", "Ti", "Ti", "Ti", "Ti", "Ti", "Ti", "Ti", "Ti", "Pt", "Pt", "Pt", "Pt", "Pt", "Pt", "Ti", "Ti", "Ti", "Ti", "Ti", "Ti", "Ti", "Ti", "Ti", "Ti", "Ti", "Ti", "Ti", "Ti", "Ti", "Ti", "Ti", "Ti", "Pt", "Pt", "Pt", "Pt", "Pt", "Pt", "Ti", "Ti", "Ti", "Ti", "Ti", "Ti", "Ti", "Ti", "Ti", "Ti", "Ti", "Ti", "Ti", "Ti", "Ti", "Ti", "Ti", "Ti", "Pt", "Pt", "Pt", "Pt", "Pt", "Pt"], "cartesian_positions_angstrom": [[6.312, 7.142, -18.452], [3.315, 2.061, -18.393], [0.491, 3.103, -18.328], [0.467, 6.076, -18.376], [6.199, 10.239, -18.341], [3.391, 11.336, -18.342], [6.216, 2.541, -17.5], [1.967, 8.721, -17.503], [4.819, 4.605, -17.517], [3.371, 6.654, -17.499], [0.458, 10.77, -17.421], [7.676, 0.552, -17.345], [7.83, 8.117, -16.681], [1.95, 1.067, -16.499], [4.784, 9.196, -16.578], [7.574, 5.067, -16.485], [1.949, 4.207, -16.419], [4.824, 0.078, -16.357], [5.617, 6.806, -15.934], [2.662, 10.777, -15.795], [6.92, 10.675, -15.752], [4.025, 2.563, -15.795], [1.229, 6.668, -15.805], [8.488, 2.576, -15.763], [0.74, 9.204, -14.976], [6.259, 2.1, -14.747], [3.191, 8.096, -14.705], [0.311, 12.07, -14.643], [4.027, 5.16, -14.636], [6.562, 8.51, -14.299], [2.044, 2.634, -14.142], [0.217, 4.737, -14.028], [4.645, 10.611, -13.961], [2.134, 7.831, -12.063], [6.5, 1.64, -12.058], [4.226, 6.134, -12.008], [0.014, 0.146, -11.924], [6.519, 7.533, -11.872], [4.463, 12.244, -11.825], [0.104, 6.147, -11.759], [2.268, 1.511, -11.79], [8.668, 10.712, -9.851], [2.187, 9.198, -9.789], [4.326, 4.631, -9.792], [6.493, 3.101, -9.81], [6.517, 9.155, -9.769], [4.369, 10.696, -9.705], [0.038, 4.556, -9.686], [2.217, 3.063, -9.666], [6.509, 1.548, -7.626], [8.66, 12.239, -7.638], [2.169, 7.678, -7.603], [4.344, 6.152, -7.597], [6.523, 7.663, -7.579], [4.361, 12.261, -7.572], [0.012, 6.135, -7.565], [2.177, 1.494, -7.555], [0.0, 10.731, -5.42], [0.0, 4.599, -5.42], [4.336, 10.731, -5.42], [4.336, 4.599, -5.42], [2.168, 3.066, -5.42], [2.168, 9.198, -5.42], [6.504, 3.066, -5.42], [6.504, 9.198, -5.42], [2.168, 1.533, -3.252], [2.168, 7.665, -3.252], [6.504, 1.533, -3.252], [6.504, 7.665, -3.252], [4.336, 6.132, -3.252], [4.336, 0.0, -3.252], [0.0, 6.132, -3.252], [0.0, 0.0, -3.252], [4.336, 4.599, -1.084], [4.336, 10.731, -1.084], [0.0, 4.599, -1.084], [0.0, 10.731, -1.084], [6.504, 9.198, -1.084], [6.504, 3.066, -1.084], [2.168, 9.198, -1.084], [2.168, 3.066, -1.084], [6.504, 7.665, 1.084], [6.504, 1.533, 1.084], [2.168, 7.665, 1.084], [2.168, 1.533, 1.084], [0.0, 0.0, 1.084], [0.0, 6.132, 1.084], [4.336, 0.0, 1.084], [4.336, 6.132, 1.084], [0.0, 10.731, 3.252], [0.0, 4.599, 3.252], [4.336, 10.731, 3.252], [4.336, 4.599, 3.252], [2.168, 3.066, 3.252], [2.168, 9.198, 3.252], [6.504, 3.066, 3.252], [6.504, 9.198, 3.252], [2.168, 1.533, 5.42], [2.168, 7.665, 5.42], [6.504, 1.533, 5.42], [6.504, 7.665, 5.42], [4.336, 6.132, 5.42], [4.336, 0.0, 5.42], [0.0, 6.132, 5.42], [0.0, 0.0, 5.42], [4.363, 10.702, 7.532], [0.017, 4.548, 7.539], [6.548, 9.223, 7.543], [2.154, 9.237, 7.596], [2.182, 3.034, 7.595], [6.491, 3.061, 7.63], [4.321, 4.602, 7.656], [8.665, 10.785, 7.656], [0.135, 6.167, 9.592], [6.579, 7.617, 9.624], [4.418, 12.257, 9.635], [2.195, 1.434, 9.722], [4.332, 6.234, 9.786], [2.183, 7.795, 9.84], [8.595, 0.004, 9.916], [6.48, 1.64, 9.92], [4.583, 10.764, 11.834], [0.29, 4.711, 11.824], [6.422, 8.732, 11.97], [1.891, 2.496, 12.077], [1.922, 8.301, 12.515], [4.586, 5.795, 12.489], [6.384, 2.432, 12.544], [8.472, 11.262, 12.533], [4.162, 8.612, 13.568], [8.402, 8.655, 13.631], [6.907, 4.642, 13.619], [5.457, 0.413, 13.706], [2.502, 4.524, 13.644], [1.421, 0.684, 13.784], [0.459, 6.21, 14.256], [3.298, 11.14, 14.307], [6.334, 10.289, 14.217], [3.556, 2.118, 14.348], [0.269, 3.093, 14.268], [6.285, 7.146, 14.307], [4.723, 4.573, 15.201], [3.365, 6.659, 15.224], [7.73, 0.478, 15.242], [1.898, 8.654, 15.332], [6.199, 2.487, 15.298], [0.486, 10.72, 15.386], [4.83, 9.209, 16.143], [7.688, 5.14, 16.187], [1.834, 4.108, 16.19], [4.78, 12.192, 16.216], [7.652, 8.144, 16.223], [1.956, 1.038, 16.262], [2.63, 10.703, 17.07], [5.505, 6.634, 17.014], [8.413, 2.532, 17.012], [6.957, 10.694, 17.03], [1.169, 6.632, 17.037], [4.041, 2.532, 17.04], [0.462, 12.225, 17.977], [3.338, 8.157, 17.921], [6.233, 4.08, 17.913], [0.442, 9.161, 17.973], [3.318, 5.108, 17.905], [6.246, 0.973, 17.912], [7.67, 6.618, 18.845], [1.877, 2.532, 18.852], [4.788, 10.692, 18.841], [6.215, 8.651, 18.841], [0.432, 4.578, 18.844], [3.35, 0.479, 18.865], [7.668, 11.204, 19.717], [1.898, 7.127, 19.719], [4.781, 3.045, 19.674], [1.904, 10.184, 19.732], [4.766, 6.108, 19.702], [7.667, 2.019, 19.685], [8.393, 8.646, 20.626], [2.611, 4.579, 20.601], [5.516, 0.489, 20.602], [4.063, 8.649, 20.616], [6.95, 4.576, 20.608], [1.172, 0.486, 20.614], [6.236, 10.183, 21.516], [0.443, 6.096, 21.521], [3.34, 2.038, 21.49], [6.239, 7.107, 21.519], [0.45, 3.054, 21.483], [3.328, 11.211, 21.532], [4.778, 4.576, 22.384], [7.709, 0.49, 22.352], [1.876, 8.644, 22.395], [3.341, 6.616, 22.383], [6.245, 2.547, 22.36], [0.436, 10.686, 22.398], [4.774, 9.16, 23.273], [7.68, 5.072, 23.328], [1.877, 1.01, 23.274], [7.677, 8.127, 23.322], [1.901, 4.071, 23.295], [4.791, 12.263, 23.248], [5.508, 6.61, 24.21], [8.416, 2.538, 24.159], [2.606, 10.696, 24.191], [1.169, 6.616, 24.22], [4.059, 2.54, 24.151], [6.956, 10.68, 24.173]]}}], "notes_on_the_results": {"notes": ["the search could add or remove atoms at the chemical potentials given, as if from a reservoir, and the interface energy includes what that gained; had the two crystals been their only source, with pure elements left over, the same cells would give 1.06 J/m², or less if those elements reacted in turn", "the calculated gap is 0.2 to 0.4 eV narrower than the measured one"]}, "run_times": ["structure search with the learned potential PET-MAD, 2 runs (136 to 207 atoms): 904 to 1,175 s each on 16 vCPUs (AMD EPYC).", "r²SCAN relaxation in our DFT code (207 atoms): 327 s on 60 vCPUs (AMD EPYC).", "r²SCAN single point in our DFT code (207 atoms): 815 s on 60 vCPUs (AMD EPYC)."]}